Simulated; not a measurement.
{"formula": "RhSbTe", "space_group": "P2_1/c", "property": "electric field gradients and quadrupole couplings", "method": {"name": "r²SCAN", "program": "dft", "known_error": "In our tests on 74 crystals, 83 quadrupole couplings of various elements lay typically 10% from the measured ones, and within 25% four times in five, though small ones can be far off."}, "notes": ["The gradients are for atoms at rest. Vzz is the tensor's principal value of largest size. A coupling is the size of eQVzz/h, for the isotope's tabulated quadrupole moment Q (Stone, IAEA, INDC(NDS)-0833, 2021).", "Spin–orbit coupling is left out, which can move the gradients at and beside Sb and Te. In our tests it moved some heavy elements' by next to nothing, and Bi's in Bi₂Se₃ by over half."], "caution": "Some of these results are doubtful; see the notes after them.", "structure": {"cell": {"a": 6.696, "b": 6.451, "c": 6.672, "beta": 105.35}, "sites": [["Rh", "4e", 0.2468, 0.0043, 0.2507], ["Sb", "4e", 0.1358, 0.1333, 0.8625], ["Te", "4e", 0.3538, 0.6316, 0.1462]], "relaxed_in": "r²SCAN", "starting_structure": "a calculated one from the Alexandria database"}, "values": {"sites": {"Rh": {"Vzz_1e21_V_per_m2": -2.01, "asymmetry": 0.63}, "Sb": {"Vzz_1e21_V_per_m2": 30.0, "asymmetry": 0.06, "Vzz_axis": "towards a neighbouring Te", "isotope": "121Sb", "quadrupole_coupling_size_MHz": 394, "highest_NQR_line_MHz": 118}, "Te": {"Vzz_1e21_V_per_m2": -14.1, "asymmetry": 0.94}}}, "ground_state": {"method": "r²SCAN", "program": "dft", "energy_above_hull_meV_per_atom": 0, "magnetic_order": "none"}, "notes_on_the_results": {"notes": ["Among the atoms of Sb, Vzz lies along 2 different directions.", "By Löwdin's projections, Sb's p orbital along the axis of Vzz holds 0.89 electrons, and the two across it 1.15 each on average. These counts move charge from anions to cations, so they compare only between sites with like neighbours, and to about 0.03 electron. In our tests such counts followed large changes of a gradient, but not always those of about 10%.", "At Rh and Te, a coarser mesh of k-points may change the gradient by up to a quarter, or by 0.04 × 10²¹ V/m² where it is small.", "Where the asymmetry is near 1, Vzz's sign and axis say little."]}, "run_times": {"this_property": ["r²SCAN single point with electric field gradients, 2 runs (12 atoms): 21 s (336 k-points) and 57 s (640 k-points) on 16 vCPUs (Intel Xeon).", "r²SCAN single point (12 atoms, 336 k-points): 34 s on 16 vCPUs (Intel Xeon).", "Together these used 30 vCPU-minutes."]}}